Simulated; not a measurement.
{"material": "I4/mcm Co₂B(110) on Pnma TiSi(001)", "family": "joints between two conductors", "design": {"substrate": "TiSi", "film": "Co2B", "fit": 1}, "method": "One abrupt interface between two stoichiometric slabs in vacuum, at 0 K, with the film strained to the substrate. Indices are on the axes of each space group's standard setting. Each crystal was relaxed beforehand in r²SCAN+rVV10 in VASP. The learned potential PET-MAD ranked its faces and endings, and with D3 chose the arrangement, and but for magnetic metals and some other magnets set the film's thinning and inner displacements and each slab's far face, which DFT holds as they are. r²SCAN+rVV10 in our DFT code (PAW, 480 eV, dipole correction) relaxed up to 6 Å on each side of the interface, and the same atoms of each slab alone, for up to three pairs of endings. The values are those of the pair with the highest work of separation less the cost of its two cuts, which is the potential's less what the bare slabs gain in DFT.", "check_against_measurements": {"summary": "The works were compared with published values for 30 pairs. The 6 pairs of solid elements, whose values rest on estimated surface energies, were 0.27 J/m² off (root mean square), but the 24 of a metal on a carbide, nitride or boride, mostly measured as liquid drops and then raised by 28% (the median by which the solid metals' calculated surface energies exceed their liquids' measured surface tensions), were 1.3 J/m² too high on average, and their differences hardly beat predicting none (1.15 against 1.26 J/m²). The work functions of 41 faces, nearly all of elements, were 0.31 eV off, and 0.11 eV too low on average. Works between other compounds, and the distance, are unchecked. About a fifth of the library was added after this comparison: most of its magnets, ordered alloys and semimetals, every crystal of over 24 atoms, and those with Pr, Nd or a noble gas.", "properties": {"work of separation": {"bar": "missed, with an error in a change of 1.18 J/m², against a bar of 0.45 and 1.44 for predicting no change", "least_change_taken_as_resolved": "1.45 J/m²"}, "contact potential": {"bar": "missed, with an error in a change of 0.41 eV, against a bar of 0.30 and 0.82 for predicting no change", "least_change_taken_as_resolved": "0.45 eV"}}}, "warnings": ["Nothing tests how far the two crystals would react in time, or whether this interface could be grown. Other faces, endings or oxygen contents can give very different values."], "substrate": {"formula": "TiSi", "space_group": "Pnma", "lattice_lengths_A": [6.5, 3.627, 4.988], "face": "(001)", "cells_in_the_ending": 1, "outer_planes_before_relaxing": "TiSi, TiSi at 1.2 Å, TiSi at 2.5 Å", "on_the_relaxed_bare_face": "each element's outermost atom lies at a depth of 0.0 Å for Si and 0.1 Å for Ti", "bare_work_function_eV": 3.98}, "film": {"formula": "Co2B", "space_group": "I4/mcm", "lattice_lengths_A": [4.914, 4.914, 4.244], "face": "(110)", "cells_in_the_ending": 1, "outer_planes_before_relaxing": "Co₂, Co at 1.2 Å, B₂ at 1.7 Å, Co at 2.3 Å", "on_the_relaxed_bare_face": "each element's outermost atom lies at a depth of 0.0 Å for Co and 1.6 Å for B", "note": "The lattice lengths are the unstrained crystal's, and the bare levels the strained film's.", "bare_work_function_eV": 4.7}, "fit": "3 cells of Co₂B(110) on 2 of TiSi(001), with [1-10] along [010], in 47.1 Å² and 112 atoms; the film is strained by +4.4% and +2.1% in the plane and −3.6% along its normal", "values": {"work_of_separation_J_per_m2": 3.96, "shortest_distance_across_A": 2.22, "contact_potential_eV": 0.71}, "standard_errors": {}, "definitions": {"work_of_separation_J_per_m2": "The energy to part the interface into two relaxed slabs, with the film still strained.", "shortest_distance_across_A": "The shortest distance between an atom of the substrate and one of the film.", "contact_potential_eV": "The film's work function less the substrate's, on the bare faces that join."}, "search": ["the learned potential PET-MAD, with D3's dispersion, relaxed 32 placings of 2 pairs of endings, and has a work of separation of 3.95 J/m² for this one", "TiSi ends, before relaxing and in one cell of its face, in TiSi, TiSi at 1.2 Å, TiSi at 2.5 Å", "Co₂B ends, before relaxing and in one cell of its face, in Co₂, Co at 1.2 Å, B₂ at 1.7 Å, Co at 2.3 Å", "the potential has no spin, and was given Ni in place of Co", "in the search, ferromagnetic Co₂B kept its bulk's structure throughout"], "other_endings": ["in the same DFT with Co₂B ending in Co, B₂ at 0.6 Å, Co at 1.1 Å, Co₂ at 2.3 Å, which ranks 0.50 J/m² behind: contact potential +0.56 eV and work of separation 3.53 J/m², with a bare work function of 4.54 eV for Co₂B and Co–Si nearest across (its joined cell's furthest atom, of Si, moved 0.50 Å)"], "bonding": "shortest distance across 2.22 Å (Co–Si, the film's atom first); contacts within 1.17 times their covalent radii and 0.7 Å of both atoms' shortest: Co–Si 12.7 per nm² at 2.22–2.46 Å, Co–Ti 21.2 per nm² at 2.41–3.00 Å", "structure": {"cell_A": [[-7.254, 0.0, 0.0], [-3.627, -6.5, 0.0], [0.0, 0.0, 38.4]], "symbols": "Ti Si Si Ti Ti Si Si Ti Ti Si Si Ti Ti Si Si Ti Ti Si Si Ti Ti Si Si Ti Ti Si Si Ti Ti Si Si Ti Ti Si Si Ti Ti Si Si Ti Co B B Co Co Co Co B B Co Co Co Co B B Co Co Co Co B B Co Co Co Co B B Co Co Co Co B B Co Co Co Co B B Co Co Co Co B B Co Co Co Co B B Co Co Co Co B B Co Co Co Co B B Co Co Co Co B B Co Co Co", "substrate_atoms": 40, "positions_from_the_learned_potential_A": [[-6.35, -4.59, 6.84], [-4.53, -6.28, 6.74], [-4.54, -2.95, 7.67], [-6.35, -1.12, 7.9], [-4.54, -5.34, 9.19], [-6.35, -3.52, 9.22], [-6.35, -0.29, 10.3], [-4.53, -2.1, 10.35], [-6.35, -4.39, 11.64], [-4.53, -6.21, 11.72], [-4.53, -2.96, 12.77], [-6.35, -1.15, 12.84], [-4.55, -5.35, 14.14], [-6.35, -3.54, 14.19], [-6.35, -0.24, 15.24], [-4.54, -2.07, 15.27], [-6.35, -4.44, 16.61], [-4.57, -6.19, 16.86], [-4.55, -3.05, 17.56], [-6.35, -1.14, 17.64], [-2.72, -4.59, 6.84], [-8.16, -6.28, 6.74], [-8.16, -2.95, 7.67], [-2.72, -1.12, 7.9], [-8.16, -5.34, 9.19], [-2.72, -3.52, 9.22], [-2.72, -0.29, 10.3], [-8.16, -2.1, 10.35], [-2.72, -4.39, 11.64], [-8.16, -6.21, 11.72], [-8.16, -2.96, 12.77], [-2.72, -1.15, 12.86], [-8.14, -5.35, 14.14], [-2.72, -3.55, 14.2], [-2.72, -0.29, 15.31], [-8.15, -2.07, 15.27], [-2.72, -4.43, 16.59], [-8.13, -6.19, 16.86], [-8.14, -3.05, 17.56], [-2.72, -1.36, 17.8], [-9.97, -6.36, 31.66], [-4.53, -0.94, 31.11], [-8.16, -5.27, 31.11], [-6.35, -6.36, 30.57], [-3.94, -6.36, 29.44], [-8.75, -6.36, 29.44], [-6.35, -6.36, 28.31], [-8.16, -5.27, 27.76], [-4.53, -0.94, 27.76], [-9.97, -6.36, 27.22], [-7.57, -6.36, 26.09], [-5.12, -6.36, 26.09], [-9.97, -6.36, 24.96], [-4.53, -0.94, 24.41], [-8.16, -5.27, 24.41], [-6.35, -6.36, 23.87], [-3.94, -6.36, 22.74], [-8.75, -6.36, 22.74], [-6.35, -6.36, 21.61], [-8.16, -5.27, 21.06], [-4.53, -0.94, 21.06], [-9.97, -6.36, 20.51], [-7.57, -6.36, 19.39], [-5.12, -6.36, 19.39], [-2.72, -2.02, 31.66], [-8.16, -3.11, 31.11], [-0.9, -0.94, 31.11], [-6.35, -2.02, 30.57], [-3.94, -2.02, 29.44], [-1.5, -2.02, 29.44], [-6.35, -2.02, 28.31], [-0.9, -0.94, 27.76], [-8.16, -3.11, 27.76], [-2.72, -2.02, 27.22], [-7.57, -2.02, 26.09], [-5.12, -2.02, 26.09], [-2.72, -2.02, 24.96], [-8.16, -3.11, 24.41], [-0.9, -0.94, 24.41], [-6.35, -2.02, 23.87], [-3.94, -2.02, 22.74], [-1.5, -2.02, 22.74], [-6.35, -2.02, 21.61], [-0.9, -0.94, 21.06], [-8.16, -3.11, 21.06], [-2.72, -2.02, 20.51], [-7.57, -2.02, 19.39], [-5.12, -2.02, 19.39], [-6.35, -4.19, 31.66], [-4.53, -5.27, 31.11], [-4.53, -3.11, 31.11], [-2.72, -4.19, 30.57], [-7.57, -4.19, 29.44], [-5.12, -4.19, 29.44], [-2.72, -4.19, 28.31], [-4.53, -3.11, 27.76], [-4.53, -5.27, 27.76], [-6.35, -4.19, 27.22], [-3.94, -4.19, 26.09], [-8.75, -4.19, 26.09], [-6.35, -4.19, 24.96], [-4.53, -5.27, 24.41], [-4.53, -3.11, 24.41], [-2.72, -4.19, 23.87], [-7.57, -4.19, 22.74], [-5.12, -4.19, 22.74], [-2.72, -4.19, 21.61], [-4.53, -3.11, 21.06], [-4.53, -5.27, 21.06], [-6.35, -4.19, 20.51], [-3.94, -4.19, 19.39], [-8.75, -4.19, 19.39]], "relaxed_positions_A": [[-6.35, -4.59, 6.84], [-4.53, -6.28, 6.74], [-4.54, -2.95, 7.67], [-6.35, -1.12, 7.9], [-4.54, -5.34, 9.19], [-6.35, -3.52, 9.22], [-6.35, -0.29, 10.3], [-4.53, -2.1, 10.35], [-6.35, -4.39, 11.64], [-4.53, -6.21, 11.72], [-4.53, -2.96, 12.77], [-6.35, -1.14, 12.87], [-4.54, -5.36, 14.16], [-6.35, -3.55, 14.23], [-6.35, -0.25, 15.32], [-4.54, -2.08, 15.29], [-6.35, -4.46, 16.65], [-4.56, -6.22, 16.82], [-4.65, -2.97, 17.62], [-6.35, -1.03, 17.87], [-2.72, -4.59, 6.84], [-8.16, -6.28, 6.74], [-8.16, -2.95, 7.67], [-2.72, -1.12, 7.9], [-8.16, -5.34, 9.19], [-2.72, -3.52, 9.22], [-2.72, -0.29, 10.3], [-8.16, -2.1, 10.35], [-2.72, -4.39, 11.64], [-8.16, -6.21, 11.72], [-8.16, -2.96, 12.77], [-2.72, -1.14, 12.86], [-8.16, -5.36, 14.16], [-2.72, -3.54, 14.22], [-2.72, -0.3, 15.3], [-8.15, -2.07, 15.29], [-2.72, -4.37, 16.65], [-8.13, -6.22, 16.82], [-8.05, -2.97, 17.62], [-2.72, -1.4, 17.81], [-9.97, -6.36, 31.67], [-4.53, -0.94, 31.12], [-8.16, -5.28, 31.12], [-6.35, -6.36, 30.58], [-3.94, -6.36, 29.45], [-8.75, -6.36, 29.45], [-6.35, -6.36, 28.32], [-8.16, -5.28, 27.77], [-4.53, -0.94, 27.77], [-9.97, -6.36, 27.23], [-7.57, -6.36, 26.1], [-5.12, -6.36, 26.1], [-9.97, -6.36, 24.97], [-4.53, -0.94, 24.42], [-8.16, -5.28, 24.42], [-6.35, -6.36, 23.86], [-3.93, -6.36, 22.73], [-8.76, -6.36, 22.73], [-6.35, -6.26, 21.53], [-8.19, -5.28, 21.0], [-4.48, -0.73, 21.01], [-9.97, -6.4, 20.41], [-7.6, -6.29, 19.22], [-5.09, -6.29, 19.22], [-2.72, -2.03, 31.67], [-8.16, -3.11, 31.12], [-0.91, -0.94, 31.12], [-6.35, -2.03, 30.58], [-3.94, -2.03, 29.45], [-1.5, -2.03, 29.45], [-6.35, -2.03, 28.32], [-0.91, -0.94, 27.77], [-8.16, -3.11, 27.77], [-2.72, -2.03, 27.23], [-7.57, -2.03, 26.1], [-5.12, -2.03, 26.1], [-2.72, -2.03, 24.97], [-8.16, -3.11, 24.42], [-0.91, -0.94, 24.42], [-6.35, -2.03, 23.89], [-3.97, -2.03, 22.67], [-1.47, -2.03, 22.67], [-6.35, -2.07, 21.61], [-0.96, -0.73, 21.01], [-8.21, -3.33, 21.03], [-2.72, -1.96, 20.47], [-7.64, -2.03, 19.63], [-5.06, -2.03, 19.63], [-6.35, -4.19, 31.67], [-4.53, -5.28, 31.12], [-4.53, -3.11, 31.12], [-2.72, -4.19, 30.58], [-7.57, -4.19, 29.45], [-5.12, -4.19, 29.45], [-2.72, -4.19, 28.32], [-4.53, -3.11, 27.77], [-4.53, -5.28, 27.77], [-6.35, -4.19, 27.23], [-3.94, -4.19, 26.1], [-8.75, -4.19, 26.1], [-6.35, -4.19, 24.97], [-4.53, -5.28, 24.42], [-4.53, -3.11, 24.42], [-2.72, -4.19, 23.88], [-7.57, -4.2, 22.73], [-5.13, -4.2, 22.73], [-2.72, -4.22, 21.56], [-4.48, -3.33, 21.03], [-4.5, -5.28, 21.0], [-6.35, -4.19, 20.22], [-3.88, -4.25, 19.26], [-8.82, -4.26, 19.26]], "largest_force_eV_per_A": 0.075}, "run_times": ["structure search with the learned potential PET-MAD and D3 (112 atoms): 182 s on 16 vCPUs (AMD EPYC).", "r²SCAN+rVV10 relaxation of a slab in our DFT code, 5 runs (40 to 112 atoms): 40 to 2,701 s each on 16 vCPUs (AMD EPYC).", "r²SCAN+rVV10 single point of a slab in our DFT code, 2 runs (112 atoms): 581 to 939 s each on 60 vCPUs (AMD EPYC, Intel Xeon).", "r²SCAN+rVV10 single point of a slab in our DFT code, 3 runs (40 to 72 atoms): 40 to 464 s each on 16 vCPUs (AMD EPYC, Intel Xeon)."]}